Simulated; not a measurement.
{"formula": "CoNi2Cu", "space_group": "P4/mmm", "property": "Bader charges", "method": {"name": "r²SCAN, with Bader's analysis of the density", "program": "our DFT code", "known_error": "In our tests on over 100 crystals, our DFT code's and VASP's mean charges of an element differed by 0.01 e in the median, and by about 0.3 e at most, in perchlorates, where our DFT code's match a calculation with all the electrons."}, "notes": ["A Bader charge is not an oxidation state: in a salt it's usually smaller, and in an alloy it also counts how the atoms share the space.", "Our own script averages the atoms' charges, and gives any maximum of the density on a bond between two like atoms of a non-metal or metalloid to those atoms.", "Electrons between the atoms, as in an electride, count as an atom's unless the density has a maximum there.", "The remaining notes are on the crystal's structure and ground state.", "r²SCAN puts the magnetic metals Cr, Fe and Co too low in energy beside many of their compounds, so one that has been made can seem unstable, most of all where that element is among its competing phases.", "r²SCAN can give a metal moments that are too large, or that the real one lacks, and can choose the wrong order."], "values": {"mean_charges_e": {"Co": 0.17, "Ni": -0.09, "Cu": 0.01}, "mean_basin_volumes_Å3": {"Co": 10.3, "Ni": 10.9, "Cu": 10.9}}, "structure": {"cell": {"a": 2.483, "c": 6.981}, "sites": [["Co", "1a", 0, 0, 0], ["Ni", "2h", 0.5, 0.5, 0.2433], ["Cu", "1b", 0, 0, 0.5]], "relaxed_in": "r²SCAN", "starting_structure": "a calculated one from the Alexandria database"}, "ground_state": {"method": "r²SCAN", "program": "our DFT code", "energy_above_hull_meV_per_atom": 35, "magnetic_order": "ferromagnetic"}, "run_times": {"this_property": ["Our DFT code, r²SCAN single point with Bader charges (4 atoms, 5,776 k-points, spin-polarised): 2.0 min on 4 vCPUs (AMD EPYC)."]}}